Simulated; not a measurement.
{"formula": "NaZnHP2O7", "space_group": "P-1", "property": "phonon spectrum", "method": {"name": "harmonic phonons by finite displacements in r²SCAN", "program": "The DFT code for the forces and phonopy 4.13 for the interpolation, with our own scripts for the force constants and sums", "known_error": "In our tests of r²SCAN on insulators without moments, the highest optical frequency at Γ, without any longitudinal shift, was typically 1.3% from the measured one (91 crystals) and the entropy at 298 K 1.2% (62), with nine in ten within about 6 and 4%, but one soft polar mode was 30% too low."}, "notes": ["The force constants are from frozen waves at 8 distinct wavevectors, on a superlattice that is at least 12 Å across.", "The LO–TO splitting is from Born charges and ε∞ found by perturbation theory with r²SCAN.", "The optical frequencies at Γ are without the shift of the longitudinal modes.", "The sums over the modes are given whether or not the crystal survives to each temperature, and leave out anharmonicity and thermal expansion.", "An instability between the calculated wavevectors could be missed, as could a weak one to a uniform strain.", "The Debye temperature is that of a Debye spectrum with the same mean frequency, and can lie far from the usual one, which rests on the sound waves.", "The dispersion's lines are in the reciprocal axes of the conventional cell, and run from Γ up to the wave that doubles the primitive cell. A point with * is interpolated, which is least sure for the lowest branches, and can make a real mode imaginary. At ζ = 0 the longitudinal modes have their shift for that direction.", "Wavevectors q are in the reciprocal axes of the conventional cell.", "The remaining notes are on the crystal's structure and ground state.", "The gap in r²SCAN is typically 20 to 30% too narrow, by our tests."], "values": {"has_imaginary_modes": false, "highest_frequency_cm-1": 2330, "optical_frequencies_at_gamma_cm-1": [85, 92, 100, 107, 112, 125, 127, 130, 137, 149, 157, 163, 174, 181, 185, 196, 199, 207, 208, 222, 227, 234, 254, 258, 264, 296, 301, 335, 336, 357, 365, 377, 383, 406, 415, 467, 477, 500, 501, 513, 520, 542, 551, 562, 565, 591, 602, 718, 738, 913, 919, 977, 986, 993, 1021, 1033, 1049, 1070, 1072, 1076, 1110, 1136, 1142, 1179, 1201, 1386, 1400, 2189, 2194], "highest_longitudinal_frequency_at_gamma_cm-1": 2330, "frequencies_at_zone_boundary_cm-1": {"q = (0, 0, 1/2)": [55, 72, 80, 85, 85, 105, 109, 111, 128, 132, 140, 152, 154, 160, 167, 169, 184, 187, 201, 203, 210, 215, 218, 227, 241, 247, 257, 272, 279, 293, 325, 346, 358, 367, 381, 387, 406, 411, 471, 481, 495, 500, 520, 528, 544, 550, 562, 568, 594, 605, 731, 731, 918, 921, 986, 991, 1015, 1018, 1040, 1049, 1072, 1076, 1086, 1087, 1131, 1160, 1182, 1241, 1389, 1408, 2194, 2194], "q = (0, 1/2, 1/2)": [64, 74, 85, 91, 105, 108, 109, 118, 135, 145, 146, 147, 156, 156, 167, 174, 181, 184, 186, 189, 207, 208, 225, 230, 236, 248, 262, 269, 284, 285, 340, 343, 353, 366, 377, 382, 408, 423, 458, 490, 510, 511, 522, 530, 551, 560, 561, 573, 603, 608, 717, 737, 928, 947, 973, 994, 1015, 1025, 1035, 1041, 1067, 1088, 1092, 1118, 1127, 1173, 1175, 1216, 1389, 1411, 2222, 2236], "q = (1/2, 0, 0)": [65, 70, 77, 91, 94, 107, 117, 121, 124, 128, 137, 142, 147, 148, 161, 163, 180, 181, 184, 198, 204, 206, 224, 229, 244, 245, 267, 271, 295, 307, 334, 336, 366, 372, 378, 380, 406, 415, 467, 478, 495, 504, 519, 526, 545, 554, 568, 571, 598, 598, 718, 738, 913, 925, 985, 987, 989, 1012, 1044, 1048, 1068, 1081, 1107, 1115, 1136, 1179, 1190, 1218, 1387, 1400, 2204, 2211], "q = (0, 1/2, 0)": [67, 82, 86, 91, 97, 98, 113, 123, 125, 129, 141, 143, 151, 161, 166, 173, 179, 182, 196, 199, 205, 211, 220, 235, 244, 250, 259, 265, 280, 285, 334, 343, 358, 367, 382, 386, 405, 417, 461, 495, 508, 512, 513, 530, 552, 554, 565, 573, 608, 612, 720, 738, 930, 965, 984, 996, 1011, 1019, 1024, 1048, 1070, 1076, 1091, 1115, 1136, 1146, 1190, 1229, 1387, 1402, 2203, 2292], "q = (1/2, 1/2, 0)": [70, 84, 90, 90, 96, 105, 111, 113, 118, 130, 137, 141, 142, 159, 170, 176, 190, 191, 198, 203, 209, 213, 216, 232, 243, 245, 253, 267, 283, 290, 331, 356, 361, 370, 373, 390, 406, 415, 459, 490, 506, 507, 514, 527, 546, 558, 560, 568, 602, 621, 718, 736, 945, 947, 983, 986, 1009, 1015, 1034, 1038, 1070, 1077, 1102, 1111, 1140, 1143, 1184, 1234, 1387, 1402, 2219, 2235], "q = (1/2, 0, 1/2)": [71, 73, 86, 92, 108, 113, 116, 123, 126, 128, 138, 152, 156, 162, 169, 171, 174, 179, 196, 197, 203, 206, 224, 227, 227, 241, 264, 264, 288, 294, 337, 339, 364, 367, 386, 389, 406, 411, 470, 476, 494, 506, 514, 519, 538, 557, 567, 576, 595, 600, 726, 735, 918, 926, 984, 987, 991, 1013, 1042, 1049, 1068, 1076, 1098, 1100, 1155, 1161, 1172, 1235, 1389, 1404, 2186, 2206], "q = (1/2, 1/2, 1/2)": [77, 87, 90, 92, 101, 105, 117, 120, 126, 132, 133, 143, 158, 164, 165, 171, 177, 184, 191, 198, 211, 215, 218, 227, 234, 238, 263, 270, 286, 290, 337, 348, 352, 373, 382, 386, 408, 422, 460, 489, 508, 511, 520, 522, 539, 550, 574, 574, 603, 614, 711, 738, 939, 942, 977, 985, 1016, 1023, 1027, 1046, 1062, 1076, 1090, 1118, 1119, 1174, 1203, 1211, 1388, 1408, 2210, 2232]}, "dispersion_cm-1": {"(ζ, 0, 0)": {"ζ = 0": [0, 0, 0, 85, 95, 100, 107, 115, 125, 128, 130, 137, 149, 162, 163, 175, 181, 185, 196, 199, 207, 215, 222, 231, 248, 258, 264, 280, 300, 301, 336, 337, 357, 366, 379, 383, 406, 416, 467, 477, 500, 502, 519, 530, 551, 552, 562, 565, 594, 602, 719, 738, 913, 919, 977, 986, 994, 1021, 1041, 1049, 1071, 1075, 1110, 1124, 1136, 1179, 1183, 1218, 1386, 1401, 2194, 2223], "ζ = 1/4*": [39, 46, 71, 85, 96, 105, 108, 114, 124, 130, 131, 143, 148, 153, 163, 170, 173, 187, 197, 200, 201, 212, 222, 235, 239, 256, 266, 274, 296, 306, 335, 336, 361, 370, 379, 381, 405, 416, 467, 477, 497, 503, 518, 528, 548, 553, 565, 569, 595, 601, 718, 738, 913, 922, 980, 987, 992, 1017, 1042, 1048, 1068, 1079, 1108, 1121, 1136, 1179, 1187, 1218, 1387, 1400, 2197, 2219], "ζ = 1/2": [65, 70, 77, 91, 94, 107, 117, 121, 124, 128, 137, 142, 147, 148, 161, 163, 180, 181, 184, 198, 204, 206, 224, 229, 244, 245, 267, 271, 295, 307, 334, 336, 366, 372, 378, 380, 406, 415, 467, 478, 495, 504, 519, 526, 545, 554, 568, 571, 598, 598, 718, 738, 913, 925, 985, 987, 989, 1012, 1044, 1048, 1068, 1081, 1107, 1115, 1136, 1179, 1190, 1218, 1387, 1400, 2204, 2211]}, "(0, ζ, 0)": {"ζ = 0": [0, 0, 0, 85, 99, 100, 107, 112, 125, 127, 130, 137, 149, 158, 163, 174, 181, 195, 196, 202, 207, 216, 222, 227, 234, 258, 259, 264, 298, 301, 336, 336, 357, 365, 383, 384, 406, 429, 472, 477, 500, 506, 519, 542, 551, 558, 562, 584, 602, 610, 718, 738, 913, 951, 980, 986, 1020, 1021, 1045, 1049, 1071, 1072, 1095, 1110, 1136, 1154, 1179, 1233, 1386, 1403, 2194, 2298], "ζ = 1/4*": [42, 47, 71, 88, 102, 103, 107, 114, 127, 128, 137, 142, 149, 158, 162, 170, 180, 190, 195, 204, 207, 212, 220, 233, 237, 250, 261, 262, 292, 294, 334, 339, 356, 370, 378, 389, 409, 420, 463, 488, 502, 508, 521, 538, 549, 557, 562, 580, 604, 611, 719, 738, 921, 958, 980, 994, 1013, 1020, 1037, 1050, 1066, 1079, 1090, 1114, 1136, 1150, 1185, 1231, 1387, 1403, 2198, 2295], "ζ = 1/2": [67, 82, 86, 91, 97, 98, 113, 123, 125, 129, 141, 143, 151, 161, 166, 173, 179, 182, 196, 199, 205, 211, 220, 235, 244, 250, 259, 265, 280, 285, 334, 343, 358, 367, 382, 386, 405, 417, 461, 495, 508, 512, 513, 530, 552, 554, 565, 573, 608, 612, 720, 738, 930, 965, 984, 996, 1011, 1019, 1024, 1048, 1070, 1076, 1091, 1115, 1136, 1146, 1190, 1229, 1387, 1402, 2203, 2292]}, "(0, 0, ζ)": {"ζ = 0": [0, 0, 0, 85, 92, 100, 107, 112, 125, 129, 130, 137, 149, 160, 163, 177, 181, 189, 196, 207, 208, 222, 224, 228, 250, 258, 258, 264, 301, 304, 336, 336, 357, 366, 379, 383, 406, 419, 469, 477, 500, 502, 519, 519, 547, 551, 562, 566, 594, 602, 724, 738, 913, 920, 986, 991, 1008, 1021, 1038, 1049, 1071, 1072, 1088, 1110, 1136, 1142, 1179, 1246, 1386, 1407, 2194, 2196], "ζ = 1/4*": [39, 44, 70, 84, 92, 95, 110, 116, 119, 133, 135, 143, 150, 156, 167, 176, 183, 189, 197, 206, 208, 218, 222, 228, 245, 251, 258, 272, 285, 302, 328, 343, 357, 366, 381, 384, 405, 416, 470, 479, 496, 502, 519, 524, 545, 551, 562, 567, 594, 603, 726, 736, 915, 921, 986, 991, 1011, 1021, 1039, 1048, 1068, 1076, 1088, 1097, 1131, 1156, 1179, 1243, 1388, 1408, 2194, 2195], "ζ = 1/2": [55, 72, 80, 85, 85, 105, 109, 111, 128, 132, 140, 152, 154, 160, 167, 169, 184, 187, 201, 203, 210, 215, 218, 227, 241, 247, 257, 272, 279, 293, 325, 346, 358, 367, 381, 387, 406, 411, 471, 481, 495, 500, 520, 528, 544, 550, 562, 568, 594, 605, 731, 731, 918, 921, 986, 991, 1015, 1018, 1040, 1049, 1072, 1076, 1086, 1087, 1131, 1160, 1182, 1241, 1389, 1408, 2194, 2194]}}, "density_of_states": {"bin_width_cm-1": 200, "percent_of_modes": [27, 23, 17, 5, 6, 15, 3, 1, 0, 0, 1, 2]}, "mean_frequency_cm-1": 559, "mean_frequency_by_element_cm-1": {"Na": 159, "Zn": 164, "H": 1472, "P": 639, "O": 520}, "debye_temperature_of_the_mean_frequency_K": 1073, "widest_gap_cm-1": 769, "branch_groups": [{"branches": 30, "range_cm-1": [0, 313], "kinetic_energy_percent": {"O": 49, "Na": 20, "Zn": 19, "P": 11}}, {"branches": 6, "range_cm-1": [325, 392], "kinetic_energy_percent": {"O": 87, "P": 10}}, {"branches": 2, "range_cm-1": [403, 437], "kinetic_energy_percent": {"O": 93}}, {"branches": 12, "range_cm-1": [458, 621], "kinetic_energy_percent": {"O": 77, "P": 21}}, {"branches": 2, "range_cm-1": [711, 742], "kinetic_energy_percent": {"O": 50, "P": 49}}, {"branches": 2, "range_cm-1": [913, 966], "kinetic_energy_percent": {"O": 79, "P": 19}}, {"branches": 14, "range_cm-1": [972, 1251], "kinetic_energy_percent": {"O": 58, "P": 28, "H": 14}}, {"branches": 1, "range_cm-1": [1386, 1389], "kinetic_energy_percent": {"H": 93}}, {"branches": 1, "range_cm-1": [1400, 1417], "kinetic_energy_percent": {"H": 93}}, {"branches": 2, "range_cm-1": [2186, 2330], "kinetic_energy_percent": {"H": 90}}], "zero_point_energy_meV_per_atom": 104.0, "vibrational_free_energy_meV_per_atom": {"50 K": 104, "100 K": 102, "200 K": 94, "298 K": 80, "600 K": 7, "1000 K": -139}, "vibrational_entropy_J_per_K_mol_atoms": {"50 K": 1.1, "100 K": 4.4, "200 K": 11.0, "298 K": 16.6, "600 K": 29.3, "1000 K": 40.5}, "isochoric_heat_capacity_J_per_K_mol_atoms": {"50 K": 2.7, "100 K": 6.9, "200 K": 12.3, "298 K": 15.5, "600 K": 20.7, "1000 K": 23.0}, "isochoric_specific_heat_at_298_K_J_per_g_K": 0.708, "mean_on_site_force_constant_N_per_m": {"Na": 41, "Zn": 134, "H": 146, "P": 1032, "O": 374}, "rms_displacement_along_one_axis_at_298_K_Å": {"Na": 0.148, "Zn": 0.091, "H": 0.143, "P": 0.076, "O": 0.1}, "rms_displacement_along_one_axis_at_0_K_Å": {"Na": 0.074, "Zn": 0.044, "H": 0.121, "P": 0.041, "O": 0.059}, "rms_displacement_by_axis_at_298_K_Å": {"Na": {"a": 0.153, "b": 0.167, "c": 0.122}, "Zn": {"a": 0.086, "b": 0.091, "c": 0.101}, "H": {"a": 0.153, "b": 0.138, "c": 0.136}, "P": {"a": 0.074, "b": 0.073, "c": 0.08}, "O": {"a": 0.101, "b": 0.098, "c": 0.103}}}, "structure": {"cell": {"a": 6.483, "b": 6.523, "c": 6.687, "alpha": 66.48, "beta": 83.99, "gamma": 87.51}, "sites": [["Na", "2i", 0.159, 0.3118, 0.239], ["Zn", "2i", 0.3528, 0.7177, 0.3769], ["H", "2i", 0.2143, 0.5772, 0.7972], ["P", "2i", 0.1412, 0.2615, 0.7196], ["P", "2i", 0.3784, 0.8352, 0.8647], ["O", "2i", 0.0372, 0.7648, 0.3968], ["O", "2i", 0.0903, 0.3829, 0.8708], ["O", "2i", 0.2094, 0.0149, 0.8777], ["O", "2i", 0.2943, 0.7292, 0.7162], ["O", "2i", 0.3303, 0.3648, 0.554], ["O", "2i", 0.3823, 0.6626, 0.0948], ["O", "2i", 0.4207, 0.048, 0.2477]], "relaxed_in": "r²SCAN", "starting_structure": "a measured one from the Crystallography Open Database"}, "ground_state": {"method": "r²SCAN", "program": "dft", "energy_above_hull_meV_per_atom": 0, "magnetic_order": "none"}, "notes_on_the_results": {"notes": ["The zone's boundary is listed only where a wave doubles the cell. The softest mode there has 45% of its kinetic energy on O, 21% on P, 20% on Zn and 14% on Na."]}, "run_times": {"this_property": ["r²SCAN single point, 334 runs: from 6 s (24 atoms, 4×4×4 k-mesh) to 49 s (48 atoms, 32 k-points) on 16 vCPUs, summing to 96 min.", "r²SCAN DFPT permittivity and Born charges with their ground state (24 atoms, 48 k-points, further k-points of its own for the field's response): 25 s on 16 vCPUs (AMD EPYC).", "phonopy, phonon spectrum and thermal properties from given force constants (24 atoms): 11 s on 4 vCPUs (AMD EPYC).", "phonopy, phonon density of states from given force constants (24 atoms): 6 s on 4 vCPUs (AMD EPYC).", "phonopy, phonon dispersion from given force constants (24 atoms): 2 s on 4 vCPUs (AMD EPYC).", "Together these used 26 vCPU-hours."]}}